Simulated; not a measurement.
{"formula": "TiCoSi", "space_group": "P-62m", "property": "magnetic ground state among collinear orders", "method": {"name": "r²SCAN", "program": "dft", "known_error": "On metals of V to Ni other than oxides and halides in our tests, it told rightly whether a magnet has a net moment or is an antiferromagnet in 82 of 96, made strong magnets' net moments 14% too large on average, and gave moments to 13 of 22 that have no magnetic order. Its competing phases and elements may have used one too. Put on one zero, their energies agreed within 0.13 meV per atom in nine of ten, but about one magnetic run in fifty ended in another state."}, "notes": ["The moments are spins alone, and a site's is that within a sphere whose radius is about 0.4 of its atom's shortest bond.", "A real form can lie above another if it is made at high pressure or temperature. DFT can also misrank two forms, as r²SCAN puts rutile above anatase, and hcp Co above bcc.", "r²SCAN puts the magnetic metals Cr, Fe and Co too low in energy beside many of their compounds, so one that has been made can seem unstable, most of all where that element is among its competing phases.", "r²SCAN can give a metal moments that are too large, or that the real one lacks, and can choose the wrong order."], "caution": "Some of these results are doubtful; see the notes after them.", "values": {"magnetic_order": "antiferromagnetic", "kind_of_order_is_decided_in_this_method": true, "net_moment_μB_per_formula_unit": 0.0, "site_moments_μB": {"Co": [0.92, -0.92]}, "list_of_orders": [{"order": "the ground state's order (spins opposed in all of the Co–Co pairs at 3.64 Å and none at 4.04 Å)", "energy_meV_per_magnetic_atom": -36}, {"order": "spins opposed in all of the Co–Co pairs at 3.64 Å and 2/3 at 4.04 Å", "energy_meV_per_magnetic_atom": -27}, {"order": "parallel spins (0.5 μB on Co)", "energy_meV_per_magnetic_atom": 0}, {"order": "spins opposed in none of the Co–Co pairs at 3.64 Å and 2/3 at 4.04 Å (0.6 μB on Co)", "energy_meV_per_magnetic_atom": 3.9}]}, "structure": {"cell": {"a": 6.059, "c": 3.635}, "sites": [["Ti", "3f", 0.4316, 0, 0], ["Co", "3g", 0.7545, 0, 0.5], ["Si", "1a", 0, 0, 0], ["Si", "2d", "1/3", "2/3", 0.5]], "relaxed_in": "r²SCAN", "starting_structure": "a calculated one from the Materials Project"}, "ground_state": {"method": "r²SCAN", "program": "dft", "energy_above_hull_meV_per_atom": 22}, "notes_on_the_results": {"notes": ["By their coarse meshes of k-points, the list's energies can be several meV off.", "The crystal lies 22 meV per atom above another structure of this formula, one from the Materials Project in space group Pnma.", "Spins are parallel out to 2.58 Å, and opposed in all of the Co–Co pairs at 3.64 Å and in none at 4.04 Å. The spins form alternating (001) layers, 3.6 Å apart.", "This is the lowest state found from 15 collinear starts. The list's distances and energies, per Co, are from rougher runs with fewer k-points, on one structure close to the final one. With the two compared states relaxed and with the full k-points, this state lies 30 meV per Co below parallel spins."]}}